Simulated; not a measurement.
{"formula": "Mo15S19", "space_group": "P6_3/m", "property": "relaxed structure and formation energy", "method": {"name": "r²SCAN", "program": "dft", "known_error": "On compounds other than oxides and halides in our tests, it missed measured formation enthalpies by 0.06 eV per atom and volumes by 1.6% on average. Its competing phases and elements may have used any of our builds. Put on one zero, their energies agreed within 0.13 meV per atom in nine of ten, but about one magnetic run in fifty ended in another state."}, "notes": ["A learned potential took the relaxation's first steps, and DFT finished it. No distortion of lower symmetry was looked for, except any that an order of spins or orbitals brings, so the crystal may be unstable against one.", "The hull is built from a list of measured and predicted phases of these elements, in the same method. Most of those were relaxed by a learned potential and then loosely by DFT, which in a few left the potential's cell as it was.", "In our tests the cohesive energies of 22 transition metals missed by 0.4 eV per atom on average, and a compound carries its elements' errors in proportion.", "The states at the Fermi level are averaged over about 0.1 eV.", "A label such as Mo1 counts that element's sites, in the structure's order.", "The formation energy is relative to bcc Mo and orthorhombic S₈.", "Our list of phases has no other structure of this formula, so none was compared."], "caution": "Some of these results are doubtful; see the notes after them.", "structure": {"cell": {"a": 9.248, "c": 19.111}, "sites": [["Mo", "6h", 0.161, 0.5053, 0.25], ["Mo", "12i", 0.0157, 0.1738, 0.0632], ["Mo", "12i", 0.1733, 0.6814, 0.1302], ["S", "4e", 0, 0, 0.1598], ["S", "4f", "1/3", "2/3", 0.0337], ["S", "6h", 0.0392, 0.6896, 0.25], ["S", "12i", 0.0158, 0.3793, 0.1434], ["S", "12i", 0.0264, 0.3147, 0.5468]], "relaxed_in": "r²SCAN", "before_relaxation": {"source": "a measured one from the Crystallography Open Database", "space_group": "P6_3/m", "cell": {"a": 9.184, "c": 19.048}, "sites": [["Mo", "6h", 0.1578, 0.5048, 0.25], ["Mo", "12i", 0.0176, 0.1772, 0.0627], ["Mo", "12i", 0.1725, 0.6841, 0.1298], ["S", "4e", 0, 0, 0.1599], ["S", "4f", "1/3", "2/3", 0.033], ["S", "6h", 0.0391, 0.6949, 0.25], ["S", "12i", 0.0115, 0.38, 0.1432], ["S", "12i", 0.0324, 0.3199, 0.5473]]}}, "values": {"formation_energy_eV_per_atom": -0.746, "energy_above_hull_meV_per_atom": 73, "cohesive_energy_eV_per_atom": 4.88, "band_gap_eV": 0.0, "states_at_fermi_level_per_eV_per_atom": 0.52, "unenhanced_sommerfeld_coefficient_mJ_per_K2_per_mol_of_atoms": 1.24, "density_g_per_cm3": 4.81, "volume_Å3_per_atom": 20.82, "magnetic_order": "ferromagnetic", "kind_of_order_is_decided_in_this_method": false, "net_moment_μB_per_formula_unit": 0.88, "dimensions_of_bonding": 3, "is_polar": false, "nearest_neighbours_Å": {"Mo–S": 2.4}, "neighbours": {"Mo1": "4 S (2 at 2.40, 1 at 2.44 and 1 at 2.47 Å) and 6 Mo (2 at 2.68, 2 at 2.75 and 2 at 2.78 Å)", "Mo2": "5 S at 2.40 to 2.46 Å and 5 Mo (2 at 2.67, 2 at 2.86 and 1 at 3.15 Å)", "Mo3": "5 S at 2.41 to 2.62 Å and 5 Mo (4 at 2.69 to 2.78 and 1 at 3.15 Å)", "S1 and S2": "3 Mo at 2.40 to 2.41 Å", "S3": "4 Mo (1 at 2.44, 1 at 2.47 and 2 at 2.62 Å)", "S4 and S5": "4 Mo at 2.40 to 2.46 Å"}, "lowest_mixture_of_other_formulas": [{"formula": "MoS2", "space_group": "P6_3/mmc", "share_of_atoms": 0.838, "formation_energy_eV_per_atom": -0.977, "structure_is_from": "the Materials Project"}, {"formula": "Mo", "share_of_atoms": 0.162}], "energy_above_that_mixture_meV_per_atom": 73}, "measured": ["Measured at an unlisted temperature: a = 9.184 Å and c = 19.048 Å (Salloum et al., Journal of Solid State Chemistry 177, 1672, 2004; COD 1534511). The relaxed volume is 1.7% larger. In the measured cell, the relaxed fractional coordinates put every atom within 0.06 Å of its measured place.", "Measured: volume 20.46 Å³/atom (diffraction)."], "notes_on_the_results": {"notes": ["Through its 4 S, Mo1 shares edges with 4 Mo, and corners with 4 Mo (Mo–S–Mo 66 to 134°). Through their 5 S, Mo2 and Mo3 each share edges with 5 Mo, and corners with 4 Mo (Mo–S–Mo 122 to 137°).", "The relaxed crystal is itself among the listed phases, one from the Materials Project, and the Materials Project or the COD lists a sample in its space group.", "The magnetic order is undecided, since the lowest states are too close to rank with confidence. DFT often gives a metal weak moments that the real one lacks, so this one's may not be real."]}, "run_times": {"relaxation_and_ground_state": ["The learned potential PET-MAD, first guess at the structure, which DFT may not use (68 atoms): 19 s on 4 vCPUs (AMD EPYC).", "r²SCAN single point, 5 runs (68 atoms): from 53 s (32 k-points, light settings) to 2.5 min (32 k-points, spin-polarised, light settings) on 4 vCPUs, summing to 7.4 min.", "r²SCAN single point, 8 runs (spin-polarised): from 28 s (68 atoms, 32 k-points, light settings) to 10 min (136 atoms, 16 k-points, light settings) on 16 vCPUs, summing to 24 min.", "r²SCAN relaxation (68 atoms, 32 k-points, spin-polarised, 8 steps): 9 s on one H100 GPU.", "r²SCAN relaxation (68 atoms, 32 k-points, 5 steps): 49 s on 16 vCPUs (AMD EPYC).", "r²SCAN single point with band energies (68 atoms, 81 k-points, bands at 48 k-points, spin-polarised): 3.5 min on 16 vCPUs (AMD EPYC).", "Together these used 8.1 vCPU-hours and 9 s of an H100."]}}